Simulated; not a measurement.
{"series": "F adatoms on faces of Co", "what_changes": "the face", "about": "These values are gathered from the members' own records, and the series may have further members that aren't given here. A pair of members is compared in the methods that have both. The methods disagree on it if two put it in opposite orders, each by more than any stated margin, and it's otherwise too close to tell if one is within that margin. Signs are counted likewise. A percentage is null where the mean size is within the margin. Agreement between methods doesn't show that they're right.", "quantities": [{"quantity": "barrier for hopping, in the easiest direction, in eV", "methods_and_checks": ["Plane-wave PAW in the DFT code. Sites and paths were searched on a learned potential that was corrected to each member's first method, and were converged in every semilocal one, while any hybrid's values are single points. A barrier for hopping is the highest saddle on the lowest route that was found from the adatom's lowest site to a copy of it, less that site's energy. On flat faces, mostly of metals, r²SCAN+rVV10's barriers have a median error of 26% against 87 measurements, which misses our mark of 20%."], "members": [{"member": "Co(0001)", "RPBE": 0.156, "r²SCAN+rVV10": 0.29}, {"member": "Co(10-10)", "RPBE": 0.264, "r²SCAN+rVV10": 0.463}, {"member": "fcc Co(100)", "RPBE": 0.12, "r²SCAN+rVV10": 0.121}, {"member": "fcc Co(111)", "RPBE": 0.134, "r²SCAN+rVV10": 0.285}], "agreement": {"margin": 0.02, "r²SCAN+rVV10 against RPBE": {"on_each_member's_sign": {"agree": 4, "disagree": 0}, "on_each_pair's_order": {"agree": 4, "disagree": 0, "too_close_to_tell": 2}, "mean_difference": 0.121, "mean_absolute_difference_as_percent_of_the_mean_size": 72.0, "mean_absolute_difference_in_changes_between_members_as_percent_of_their_mean_size": 134.6}}}, {"quantity": "adsorption energy, in eV", "methods_and_checks": ["Plane-wave PAW in the DFT code. Sites and paths were searched on a learned potential that was corrected to each member's first method, and were converged in every semilocal one, while any hybrid's values are single points. An adsorption energy is from the clean slab and the free atom, and is negative where the atom binds. Against 26 measured adsorption energies of metal atoms, nearly all on metals, r²SCAN+rVV10's median error is 26% (0.53 eV; always guessing the measured median gives 15%), and it binds too strongly in 21. That misses our mark of 10%."], "members": [{"member": "Co(0001)", "RPBE": -3.95, "r²SCAN+rVV10": -4.531}, {"member": "Co(10-10)", "RPBE": -4.199, "r²SCAN+rVV10": -4.708}, {"member": "fcc Co(100)", "RPBE": -4.065, "r²SCAN+rVV10": -4.395}, {"member": "fcc Co(111)", "RPBE": -3.945, "r²SCAN+rVV10": -4.596}], "agreement": {"margin": 0.02, "r²SCAN+rVV10 against RPBE": {"on_each_member's_sign": {"agree": 4, "disagree": 0}, "on_each_pair's_order": {"agree": 3, "disagree": 2, "too_close_to_tell": 1}, "mean_difference": -0.518, "mean_absolute_difference_as_percent_of_the_mean_size": 12.8, "mean_absolute_difference_in_changes_between_members_as_percent_of_their_mean_size": 118.0}}}]}